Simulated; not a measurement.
{"formula": "FeCu2", "space_group": "I4/mmm", "property": "Bader charges", "method": {"name": "r²SCAN, with Bader's analysis of the density", "program": "our DFT code", "known_error": "In our tests on over 100 crystals, our DFT code's and VASP's mean charges of an element differed by 0.01 e in the median, and by about 0.3 e at most, in perchlorates, where our DFT code's match a calculation with all the electrons."}, "notes": ["A Bader charge is not an oxidation state: in a salt it's usually smaller, and in an alloy it also counts how the atoms share the space.", "Our own script averages the atoms' charges, and gives any maximum of the density on a bond between two like atoms of a non-metal or metalloid to those atoms.", "Electrons between the atoms, as in an electride, count as an atom's unless the density has a maximum there.", "The remaining notes are on the crystal's structure and ground state.", "r²SCAN puts the magnetic metals Cr, Fe and Co too low in energy beside many of their compounds, so one that has been made can seem unstable, most of all where that element is among its competing phases.", "r²SCAN can give a metal moments that are too large, or that the real one lacks, and can choose the wrong order."], "structure": {"cell": {"a": 2.517, "c": 11.052}, "sites": [["Fe", "2a", 0, 0, 0], ["Cu", "4e", 0, 0, 0.3317]], "relaxed_in": "r²SCAN", "starting_structure": "a calculated one from the Alexandria database"}, "values": {"mean_charges_e": {"Fe": 0.27, "Cu": -0.14}, "mean_basin_volumes_Å3": {"Fe": 11.4, "Cu": 11.8}}, "ground_state": {"method": "r²SCAN", "program": "our DFT code", "energy_above_hull_meV_per_atom": 100, "magnetic_order": "ferromagnetic"}, "run_times": {"this_property": ["Our DFT code, r²SCAN single point with Bader charges (3 atoms, 6,400 k-points, spin-polarised): 2.1 min on 4 vCPUs (Intel Xeon)."]}}